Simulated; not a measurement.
{"formula": "Sr10Mg2Fe3Mo5O30", "space_group": "P-1", "property": "relaxed structure and formation energy", "method": {"name": "r²SCAN+U (U = 2.5 eV on Fe and 2.7 eV on Mo)", "program": "dft", "known_error": "On oxides and halides with a U in our tests, it missed measured formation enthalpies by 0.03 eV per atom and volumes by 1% on average. Its competing phases and elements may have used any of our builds. Put on one zero, their energies agreed within 0.13 meV per atom in nine of ten, but about one magnetic run in fifty ended in another state."}, "notes": ["DFT took every step of the relaxation. No distortion of lower symmetry was looked for, except any that an order of spins or orbitals brings, so the crystal may be unstable against one.", "The hull is built from a list of measured and predicted phases of these elements, in the same method. Most of those were relaxed by a learned potential and then loosely by DFT, which in a few left the potential's cell as it was.", "The energies of the metals with a U, and of O₂, F₂ and Cl₂, each have a shift that is fitted to measured formation enthalpies.", "A label such as Sr1 counts that element's sites, in the structure's order.", "The crystal's structure is within 0.1 Å of space group C2/m.", "The gap in r²SCAN+U may be too narrow, but a U on Mo or W can also open a gap in a crystal that is really a metal.", "r²SCAN+U can choose the wrong magnetic order, or give one to a crystal that really has none."], "caution": "Some of these results are doubtful; see the notes after them.", "structure": {"cell": {"a": 8.002, "b": 9.656, "c": 9.638, "alpha": 79.91, "beta": 65.49, "gamma": 65.61}, "sites": [["Sr", "2i", 0.0497, 0.0961, 0.3036], ["Sr", "2i", 0.1495, 0.298, 0.8979], ["Sr", "2i", 0.247, 0.5007, 0.4994], ["Sr", "2i", 0.3457, 0.703, 0.1032], ["Sr", "2i", 0.451, 0.9022, 0.6968], ["Mg", "2i", 0.2022, 0.3978, 0.1979], ["Fe", "1a", 0, 0, 0], ["Fe", "2i", 0.3999, 0.8046, 0.3998], ["Mo", "1d", 0.5, 0, 0], ["Mo", "2i", 0.0975, 0.2054, 0.5999], ["Mo", "2i", 0.3007, 0.5988, 0.7999], ["O", "2i", 0.0567, 0.6144, 0.2717], ["O", "2i", 0.0573, 0.6035, 0.8043], ["O", "2i", 0.0767, 0.0766, 0.7801], ["O", "2i", 0.1276, 0.32, 0.419], ["O", "2i", 0.1539, 0.795, 0.396], ["O", "2i", 0.1471, 0.7817, 0.9259], ["O", "2i", 0.255, 1.0133, 0.4737], ["O", "2i", 0.247, -0.0015, 0.0046], ["O", "2i", 0.2783, 0.4737, 0.9753], ["O", "2i", 0.3229, 0.7267, 0.6201], ["O", "2i", 0.3482, 0.2075, 0.5963], ["O", "2i", 0.3513, 0.1753, 0.1239], ["O", "2i", 0.4518, 0.4255, 0.6709], ["O", "2i", 0.4636, 0.3938, 0.2015], ["O", "2i", 0.4791, 0.8668, 0.1847]], "relaxed_in": "r²SCAN+U (U = 2.5 eV on Fe and 2.7 eV on Mo)", "before_relaxation": {"source": "a calculated one from the Materials Project", "space_group": "P-1", "cell": {"a": 7.938, "b": 9.79, "c": 9.857, "alpha": 81.2, "beta": 66.31, "gamma": 66.09}, "sites": [["Sr", "2i", 0.0536, 0.0993, 0.3002], ["Sr", "2i", 0.15, 0.2949, 0.8984], ["Sr", "2i", 0.2379, 0.4988, 0.5002], ["Sr", "2i", 0.3436, 0.7031, 0.1019], ["Sr", "2i", 0.4521, 0.8989, 0.7007], ["Mg", "2i", 0.2002, 0.399, 0.1995], ["Fe", "1a", 0, 0, 0], ["Fe", "2i", 0.3977, 0.8023, 0.4002], ["Mo", "1d", 0.5, 0, 0], ["Mo", "2i", 0.1006, 0.1999, 0.6006], ["Mo", "2i", 0.3023, 0.5962, 0.7981], ["O", "2i", 0.0141, 0.6039, 0.2972], ["O", "2i", 0.0371, 0.6318, 0.8153], ["O", "2i", 0.049, 0.1004, 0.8024], ["O", "2i", 0.1538, 0.2946, 0.4018], ["O", "2i", 0.1658, 0.7703, 0.3859], ["O", "2i", 0.1964, 0.7915, 0.8953], ["O", "2i", 0.2125, 0.993, 0.5047], ["O", "2i", 0.225, 0.0305, 0.017], ["O", "2i", 0.2584, 0.4964, 0.9864], ["O", "2i", 0.3539, 0.6928, 0.6026], ["O", "2i", 0.3673, 0.1682, 0.5841], ["O", "2i", 0.3937, 0.1913, 0.0954], ["O", "2i", 0.4078, 0.4037, 0.6972], ["O", "2i", 0.4367, 0.4314, 0.2149], ["O", "2i", 0.4523, 0.8972, 0.201]]}}, "values": {"formation_energy_eV_per_atom": -2.679, "energy_above_hull_meV_per_atom": 5, "band_gap_eV": 0.56, "density_g_per_cm3": 5.52, "volume_Å3_per_atom": 12.34, "magnetic_order": "antiferromagnetic", "kind_of_order_is_decided_in_this_method": true, "net_moment_μB_per_formula_unit": 0.0, "dimensions_of_bonding": 3, "is_polar": false, "nearest_neighbours_Å": {"Mo–O": 1.88, "Fe–O": 1.95, "Mg–O": 2.02, "Sr–O": 2.56}, "neighbours": {"Sr1, Sr2, Sr3, Sr4 and Sr5": "12 O at 2.56 to 3.06 Å [SrO₁₂ cuboctahedron]", "Mg": "6 O at 2.02 to 2.09 Å [MgO₆ octahedron]", "Fe1 and Fe2": "6 O at 1.95 to 2.12 Å [FeO₆ octahedron, angles 87 to 93°]", "Mo1 and Mo2": "6 O at 1.88 to 2.02 Å [MoO₆ octahedron]", "Mo3": "6 O at 1.89 to 1.96 Å [MoO₆ octahedron]", "O1, O4, O9 and O12": "1 Mo at 1.88 to 1.95 Å, 1 Mg at 2.02 to 2.06 Å and 4 Sr (2 at 2.59 to 2.65 and 2 at 2.97 to 3.05 Å)", "O2 and O14": "1 Mo at 1.91 Å, 1 Mg at 2.09 Å and 4 Sr at 2.75 to 2.85 Å", "O3, O5, O8 and O11": "1 Mo at 1.94 to 2.01 Å, 1 Fe at 1.99 to 2.04 Å (Mo–O–Fe 163 to 178°) and 4 Sr at 2.60 to 2.99 Å", "O6, O7, O10, O13 and O15": "1 Mo at 1.90 to 2.02 Å, 1 Fe at 1.95 to 2.12 Å (Mo–O–Fe 160 to 166°) and 4 Sr (2 at 2.56 to 2.64 and 2 at 2.94 to 3.06 Å)"}, "shortest_distances_of_other_pairs_Å": {"Sr–Fe": 3.35, "Sr–Mo": 3.37, "Sr–Mg": 3.43, "Sr–Sr": 3.83, "Fe–Mo": 3.9, "Mg–Mo": 3.9}, "lowest_mixture_of_other_formulas": [{"formula": "Sr2FeMoO6", "space_group": "P2_1/c", "share_of_atoms": 0.6, "formation_energy_eV_per_atom": -2.558, "structure_is_from": "our own calculations"}, {"formula": "Sr2MgMoO6", "space_group": "I4/m", "share_of_atoms": 0.4, "formation_energy_eV_per_atom": -2.872, "structure_is_from": "the Materials Project"}], "energy_above_that_mixture_meV_per_atom": 5}, "notes_on_the_results": {"notes": ["The crystal's relaxation moved far from the starting structure.", "Through their 12 O, Sr1 and Sr5 each share faces with 6 Sr, 1 Mg, 3 Fe and 4 Mo, and corners with 12 Sr. Through their 12 O, Sr2 to Sr4 each share faces with 6 Sr, 2 Mg, 2 Fe and 4 Mo, and corners with 12 Sr. Through its 6 O, Mg shares faces with 8 Sr, and corners with 6 Mo. Through its 6 O, each Fe shares faces with 8 Sr, and corners with 6 Mo. Through their 6 O, Mo1 and Mo2 each share faces with 8 Sr, and corners with 2 Mg and 4 Fe. Through its 6 O, Mo3 shares faces with 8 Sr, and corners with 3 Mg and 3 Fe.", "Started from a learned potential's guess instead, DFT ends with 30 of the 50 atoms over 0.15 Å from the places that are given, by up to 0.49 Å for O, in a cell that is strained by up to 3%. That is 130 meV higher for all 50 atoms together, though on another k-mesh.", "The formation energy is relative to fcc Sr (ferromagnetic in r²SCAN, unlike the real metal; the moments lower that metal by about 8 meV per Sr atom), hcp Mg, Fe's fitted energy, Mo's fitted energy and O₂'s fitted energy.", "In its magnetic order, a distortion shifts atoms by up to 0.02 Å, which is averaged out in the structure that is given. Before that averaging, Fe1 has 6 O at 1.97 to 2.04 Å.", "Occupations of the d shells' natural orbitals, out of 1 for each spin, with U = 2.5 eV on Fe and 2.7 eV on Mo: Fe1, majority 1.00 × 3, 0.99 × 2 and minority 0.24, 0.22, 0.15, 0.11, 0.09; Fe2, majority 1.00 × 3, 0.99 × 2 and minority 0.23 × 2, 0.16, 0.12, 0.10; Mo1, majority 0.94, 0.41, 0.37, 0.35 × 2 and minority 0.39, 0.37, 0.31 × 2, 0.25; Mo2, majority 0.95, 0.40, 0.37, 0.36, 0.35 and minority 0.39, 0.37, 0.31 × 2, 0.25. Other sites are left out.", "The electrons with a U may settle in several states, and this is the lowest that a search found in this cell.", "Whether the band gap is direct is left open, since the calculated cell, of 100 atoms, is nearly 10 copies of a smaller one, whose bands it folds together."]}, "run_times": {"relaxation_and_ground_state": ["The learned potential PET-OMat, first guess at the structure, which DFT may not use (50 atoms): 16 s on 4 vCPUs (AMD EPYC).", "r²SCAN+U single point, 10 runs: from 70 s (50 atoms, 3×3×3 k-mesh, light settings) to 3.5 min (50 atoms, 3×3×3 k-mesh, spin-polarised) on 4 vCPUs, summing to 23 min.", "r²SCAN+U single point, 27 runs (spin-polarised): from 43 s (50 atoms, 36 k-points, light settings) to 31 min (100 atoms, 40 k-points) on 16 vCPUs, summing to 96 min.", "r²SCAN+U single point, 8 runs: from 3 s (50 atoms, 36 k-points, light settings) to 16 s (50 atoms, 96 k-points, spin-polarised) on one H100 GPU, summing to 50 s.", "r²SCAN+U search for the lowest filling of the orbitals, 3 runs (spin-polarised, light settings): from 9.4 min (50 atoms, 8 k-points) to 19 min (100 atoms, 4 k-points) on 16 vCPUs, summing to 38 min.", "r²SCAN+U search for the lowest filling of the orbitals (100 atoms, 4 k-points, spin-polarised, light settings): 16 min on 4 vCPUs (Intel Xeon 6975P-C).", "r²SCAN+U relaxation (50 atoms, 36 k-points, spin-polarised, 6 steps): 8 s on one H100 GPU.", "r²SCAN+U relaxation, 8 runs: from 2.2 min (50 atoms, 36 k-points, 16 steps) to 20 min (100 atoms, 18 k-points, spin-polarised, 11 steps) on 16 vCPUs (AMD EPYC), summing to 62 min.", "r²SCAN+U single point, with its SCF unconverged, 7 runs (spin-polarised): from 13 min (100 atoms, 12 k-points, light settings) to 40 min (100 atoms, 18 k-points, light settings) on 16 vCPUs (AMD EPYC), summing to 2.8 h.", "r²SCAN+U single point, 9 runs (spin-polarised): from 13 min (100 atoms, 12 k-points, light settings) to 64 min (100 atoms, 40 k-points) on 32 vCPUs, summing to 4.3 h.", "r²SCAN+U single point, 9 runs (spin-polarised, light settings): from 14 s (50 atoms, 3×3×3 k-mesh) to 2.4 min (100 atoms, 18 k-points) on one H100 GPU, summing to 9.6 min.", "r²SCAN+U single point, 4 runs (spin-polarised, light settings): from 5.7 min (50 atoms, 24 k-points) to 17 min (100 atoms, 12 k-points) on 16 vCPUs, summing to 51 min.", "r²SCAN+U relaxation, out of memory (100 atoms, 18 k-points, spin-polarised): 20 s on 16 vCPUs (AMD EPYC).", "r²SCAN+U single point, 2 runs (100 atoms, 6 k-points, spin-polarised, light settings): 2.2 to 23 min each on 4 vCPUs (Intel Xeon).", "r²SCAN+U single point with band energies, 2 runs (100 atoms, 40 k-points, spin-polarised): 27 s (bands at 67 k-points) and 37 s (bands at 110 k-points) on one H100 GPU.", "r²SCAN+U single point with band energies (100 atoms, 40 k-points, bands at 30 k-points, spin-polarised): 9.4 min on 16 vCPUs (AMD EPYC).", "Together these used 256 vCPU-hours and 12 min of an H100."]}}